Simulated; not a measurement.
{"formula": "LiSr2RuN4", "space_group": "P2_1/m", "property": "refractive index and optical absorption", "method": {"name": "r²SCAN by independent particles, moved to HSE06's gap, without excitons, local fields, phonons or spin–orbit coupling", "program": "dft", "known_error": "We have no test on magnets, and in our tests on 54 other crystals with direct gaps over 1.2 eV, it missed the refractive index measured below the gap by 3% on average."}, "notes": ["The onsets share the error of HSE06's gap. In our one test on a magnet of a 4d or 5d metal HSE06's gap was about 2 eV wider than the measured one, and in 44 magnetic insulators of 3d metals it missed by 0.7 eV on average.", "The remaining notes are on the crystal's structure and ground state.", "r²SCAN can choose the wrong magnetic order, or give one to a crystal that really has none."], "caution": "Some of these results are doubtful; see the notes after them.", "structure": {"cell": {"a": 6.137, "b": 5.777, "c": 6.878, "beta": 106.54}, "sites": [["Li", "2e", 0.1925, 0.25, 0.3107], ["Sr", "2e", 0.725, 0.25, 0.4316], ["Sr", "2e", 0.7637, 0.25, 0.9415], ["Ru", "2e", 0.2226, 0.25, 0.8009], ["N", "2e", 0.3813, 0.25, 0.0646], ["N", "2e", 0.3954, 0.25, 0.6247], ["N", "4f", 0.0297, 0.0055, 0.7491]], "relaxed_in": "r²SCAN", "starting_structure": "a guess, made by putting other elements into another crystal's structure, and relaxing or resizing it with learned potentials"}, "values": {"refractive_index_at_long_wavelengths": 3.97, "electronic_permittivity": 15.8, "refractive_index_at_589_nm": 2.28, "refractive_index_at_589_nm_by_polarisation": {"along b": 1.45, "at 8° from c": 2.45, "nearly perpendicular to the bc plane": 2.74}, "birefringence_at_long_wavelengths": 1.186, "birefringence_at_589_nm": 1.282, "abbe_number": null, "onset_of_direct_absorption_at_1_per_μm_eV": 0.91, "onset_above_band_gap_eV": 0.0, "onset_of_direct_absorption_at_10_per_μm_eV": 0.91, "direct_absorption_at_589_nm_per_μm": 0.13, "efficiency_of_an_ideal_solar_cell_0.5_μm_thick_by_direct_absorption_percent": 27.5}, "ground_state": {"method": "r²SCAN", "program": "dft", "energy_above_hull_meV_per_atom": 0, "magnetic_order": "antiferromagnetic"}, "notes_on_the_results": {"notes": ["Every transition is moved up by 0.75 eV, which makes the least direct gap 0.91 eV, as in HSE06. That is also its band gap.", "The transition across r²SCAN's least direct gap is weak: its Kane energy 2|p|²/m is 0.11 eV, as a mean over polarisations. No transition at that point up to 3.0 eV higher has a mean Kane energy of 1 eV. But absorption is strong just above that gap, so the transition across the least direct gap doesn't describe the edge.", "Up to 8 eV, the mean ε₂, smoothed by 0.1 eV, has peaks of 40 at 1.0 eV, 7.0 at 3.2 eV, 7.1 at 4.8 eV and 7.0 at 7.1 eV.", "Light of 589 nm lies above the direct gap, so the index there is the real part of a complex one, which we haven't tested and which can change fast with the wavelength. The mean index rises by 1.1459 from 656 to 486 nm, for an Abbe number of 1.1, which doesn't count, since the crystal absorbs at or near those wavelengths.", "Sunlight (AM1.5G) offers 52.1 mA/cm² above the band gap of 0.91 eV, of which a film 500 nm thick on a mirror, with no reflection at its front, absorbs 48.1. With only the radiative loss of a perfect absorber with that gap, a film's efficiency would be 27.5%. That is as uncertain as the absorption near the edge.", "The shift exceeds the gap that it corrects, so the strength of the absorption near the edge is uncertain. Where that absorption is strong, the index is uncertain too, even at long wavelengths. In a magnet one shift for all transitions is crude, and those within an ion's own shell, which colour many such crystals, are missing.", "HSE06 can hold up moments and open a false gap in a compound of a 4d or 5d metal that is really a metal, as many ruthenates and molybdates are.", "The remaining notes are on the crystal's structure and ground state.", "Calculated moments can open a gap as narrow as this crystal's in one that is really a metal, as r²SCAN's do in TaSe₂, though a real gap may also be wider.", "The ground state leaves out spin–orbit coupling, which is strong on Ru, and can change or remove the moments, and with them the order and any gap."]}, "run_times": {"this_property": ["HSE06 single point with band energies, 5 runs (32 atoms, 18 k-points, spin-polarised): from 74 s to 1.8 min (both of those: bands at 10 k-points) on 16 vCPUs (Intel Xeon), summing to 7.5 min.", "PBEsol+U single point, 2 runs (32 atoms, 9 k-points, spin-polarised): 11 to 15 s each on 4 vCPUs (Intel Xeon).", "PBEsol+U search for the lowest filling of the orbitals (32 atoms, 9 k-points, spin-polarised, light settings): 2.2 min on 4 vCPUs (Intel Xeon).", "r²SCAN single point with independent-particle optics (32 atoms, 105 k-points, 277 bands, k·p interpolation between the k-points, spin-polarised): 3.2 min on 16 vCPUs (Intel Xeon).", "r²SCAN single point with independent-particle optics (32 atoms, 105 k-points, 1 k-point for the optics, 97 empty bands, spin-polarised): 1.9 min on 16 vCPUs (Intel Xeon).", "Together these used 3.6 vCPU-hours."]}}